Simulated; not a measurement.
{"formula": "Zr3Fe20B6", "space_group": "Fm-3m", "property": "orbital make-up of the electronic states", "method": {"name": "r²SCAN, with Löwdin's projections of the states", "program": "our DFT code", "known_error": "In our tests on 61 crystals, our DFT code and VASP agreed within 0.05 eV on a centre and 1 point on a share nine times in ten, but another choice of orbitals often changes a share by 10 to 60% of itself, and typically moves a centre by 0.1 eV, or by 0.3 for an early metal's d and 0.7 for a metal's p."}, "notes": ["Our DFT code projects the states on free atoms' orbitals, made orthogonal by Löwdin's method, and our own script averages over energy, so counts and shares are approximate.", "A shell's centre is the mean energy of the middle 80% of its filled states, over all its element's atoms, and its marks are the means around their 10% and 90% points. Its count includes its share of the bonds, so a formally empty shell has one too.", "Energies are from the Fermi level, and states are counted down to −12 eV, or −17 for Zr 4d and B 2p. A shell may have gaps between its marks, so its centre is a mean and needn't be a level. Weight in a distant band can pull a mark far out, and the centre too.", "Densities of states are of both spins, and are converged to about 5%, except beside narrow peaks and in dips. Those at the Fermi level are averaged over about 0.1 eV, so beside a steep edge they take in its tail.", "The rest of the states lies in shells that aren't named, such as most elements' outer s, or in no orbital, as between the atoms. Most metals' empty p shells aren't projected on, so their neighbours' counts and shares take in part of that weight.", "The remaining notes are on the crystal's structure and ground state.", "r²SCAN puts the magnetic metals Cr, Fe and Co too low in energy beside many of their compounds, so one that has been made can seem unstable, most of all where that element is among its competing phases.", "r²SCAN can give a metal moments that are too large, or that the real one lacks, and can choose the wrong order."], "values": {"filled_shells": {"Zr 4d": {"electrons_per_atom": 3.2, "centre_eV": -2.67, "lower_mark_eV": -5.4, "upper_mark_eV": -0.6}, "Fe 3d": {"electrons_per_atom": 6.7, "centre_eV": -2.8, "lower_mark_eV": -4.9, "upper_mark_eV": -1.0}, "B 2p": {"electrons_per_atom": 3.0, "centre_eV": -4.17, "lower_mark_eV": -6.2, "upper_mark_eV": -1.3}}, "states_at_the_fermi_level_per_eV_per_atom": 0.56, "mean_states_per_eV_per_atom_in_ranges_from_the_fermi_level": {"−1.5 to 0 eV": 0.74, "−0.3 to 0 eV": 0.47, "0 to 0.3 eV": 0.56, "0 to 1.5 eV": 0.76}, "shares_at_the_fermi_level_percent": {"Fe 3d": 73, "Zr 4d": 10, "B 2p": 6, "the rest": 12}, "states_at_the_fermi_level_per_eV_per_atom_of_its_element": {"Zr 4d": 0.54, "Fe 3d": 0.58, "B 2p": 0.16}}, "structure": {"cell": {"a": 10.902}, "sites": [["Zr", "4a", 0, 0, 0], ["Zr", "8c", 0.25, 0.25, 0.25], ["Fe", "32f", 0.3878, 0.3878, 0.3878], ["Fe", "48h", 0, 0.1758, 0.1758], ["B", "24e", 0.2669, 0, 0]], "relaxed_in": "r²SCAN", "starting_structure": "a calculated one from the Alexandria database"}, "ground_state": {"method": "r²SCAN", "program": "our DFT code", "energy_above_hull_meV_per_atom": 137, "magnetic_order": "ferrimagnetic"}, "notes_on_the_results": {"notes": ["Within 1.5 eV of the Fermi level the density of states, per eV and atom and averaged over about 0.1 eV, is highest (1.37) at −1.45 eV. Within 1.5 eV of the Fermi level it is lowest (0.44) at −0.15 eV."]}, "run_times": {"this_property": ["Our DFT code, r²SCAN single point with density of states (29 atoms, 6×6×6 k-mesh, 11×11×11 k-mesh for the density of states, spin-polarised): 2.4 min on 16 vCPUs (Intel Xeon)."]}}